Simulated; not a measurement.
{"formula": "Sc2InC", "space_group": "R-3m", "property": "relaxed structure and formation energy", "method": {"name": "r²SCAN", "program": "dft", "known_error": "On alloys and other crystals with few anions or none in our tests, it missed measured formation enthalpies by 0.05 eV per atom and volumes by 1.5% on average. Its competing phases and elements may have used any of our builds. Put on one zero, their energies agreed within 0.13 meV per atom in nine of ten, but about one magnetic run in fifty ended in another state."}, "notes": ["A learned potential took the relaxation's first steps, and DFT finished it. No distortion of lower symmetry was looked for, except any that an order of spins or orbitals brings, so the crystal may be unstable against one.", "The hull is built from a list of measured and predicted phases of these elements, in the same method. Most of those were relaxed by a learned potential and then loosely by DFT, which in a few left the potential's cell as it was.", "In our tests the cohesive energies of 22 transition metals missed by 0.4 eV per atom on average, and a compound carries its elements' errors in proportion.", "The states at the Fermi level are averaged over about 0.1 eV."], "structure": {"cell": {"a": 3.344, "c": 22.954}, "sites": [["Sc", "6c", 0, 0, 0.22], ["In", "3a", 0, 0, 0], ["C", "3b", 0, 0, 0.5]], "relaxed_in": "r²SCAN", "before_relaxation": {"source": "a calculated one from the Alexandria database", "space_group": "R-3m", "cell": {"a": 3.351, "c": 23.141}, "sites": [["Sc", "6c", 0, 0, 0.2197], ["In", "3a", 0, 0, 0], ["C", "3b", 0, 0, 0.5]]}}, "values": {"formation_energy_eV_per_atom": -0.678, "energy_above_hull_meV_per_atom": 6, "cohesive_energy_eV_per_atom": 5.2, "band_gap_eV": 0.0, "states_at_fermi_level_per_eV_per_atom": 0.27, "unenhanced_sommerfeld_coefficient_mJ_per_K2_per_mol_of_atoms": 0.65, "density_g_per_cm3": 4.86, "volume_Å3_per_atom": 18.53, "magnetic_order": "none", "dimensions_of_bonding": 3, "is_polar": false, "nearest_neighbours_Å": {"Sc–C": 2.29, "Sc–In": 3.24}, "neighbours": {"Sc": "3 C at 2.29 Å, 9 Sc (3 at 3.12 and 6 at 3.34 Å) and 3 In at 3.24 Å", "In": "6 Sc at 3.24 Å and 6 In at 3.34 Å [cuboctahedron]", "C": "6 Sc at 2.29 Å [CSc₆ octahedron, angles 86 to 94°]"}, "lowest_mixture_of_other_formulas": [{"formula": "Sc3InC", "space_group": "Pm-3m", "share_of_atoms": 0.781, "formation_energy_eV_per_atom": -0.812, "structure_is_from": "the Materials Project"}, {"formula": "ScIn3", "space_group": "Pm-3m", "share_of_atoms": 0.125, "formation_energy_eV_per_atom": -0.396, "structure_is_from": "the Materials Project"}, {"formula": "C", "share_of_atoms": 0.094}], "energy_above_that_mixture_meV_per_atom": 6}, "notes_on_the_results": {"notes": ["Through its 3 C, Sc shares edges with 3 Sc, and corners with 9 Sc (Sc–C–Sc 94 to 180°). That count leaves out In.", "The formation energy is relative to hcp Sc (ferromagnetic in r²SCAN, unlike the real metal; the moments lower that metal by about 40 meV per Sc atom), tetragonal In and graphite.", "Another structure of this formula, one from the Materials Project in space group P6_3/mmc, lies 2 meV per atom below the crystal, which counts as a tie, and has nearly the same volume.", "No lower state came from starting with parallel or opposed spins. The first, coarse run had moments, which died in the relaxation."]}, "run_times": {"relaxation_and_ground_state": ["The learned potential PET-MAD, first guess at the structure, which DFT may not use (4 atoms): 13 s on 4 vCPUs (AMD EPYC).", "r²SCAN single point, 6 runs: from 5 s (4 atoms, 512 k-points, light settings) to 11 s (8 atoms, 256 k-points, spin-polarised, light settings) on 4 vCPUs (AMD EPYC), summing to 46 s.", "r²SCAN single point, 2 runs (8 atoms, 256 k-points, spin-polarised, light settings): 5 to 8 s each on 16 vCPUs (AMD EPYC).", "r²SCAN relaxation, 2 runs (4 atoms, 578 k-points, spin-polarised, 5 steps): 18 s each on 4 vCPUs (AMD EPYC).", "r²SCAN relaxation (4 atoms, 3,200 k-points, 4 steps): 12 s on 16 vCPUs (AMD EPYC).", "r²SCAN single point with band energies (4 atoms, 722 k-points, bands at 319 k-points): 12 s on 4 vCPUs (AMD EPYC).", "Together these used 14 vCPU-minutes."]}}